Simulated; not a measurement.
{"formula": "SbSBr", "space_group": "Pnma", "property": "an insulator's band gap by Slater's half-occupation idea, a semilocal stand-in for GW", "method": {"name": "the DFT-1/2 method, starting from the crystal as relaxed in r²SCAN+rVV10", "program": "VASP 6.6.1; Quantum ESPRESSO 7.5 for the free atoms' tabulated potentials", "run_in": "PBEsol-1/2", "in_general": "Ferreira, Marques and Teles's method (2008) adds to PBEsol the change in an atom's potential on losing half an electron, cut off to give the widest gap. It is self-consistent, without spin–orbit coupling. Against Tran and Blaha's measured gaps (2017), ours average 0.3 eV too wide for 32 semiconductors (at worst 1.0), and too narrow for five wide-gap oxides (0.5), seven wide-gap halides (1.0), and copper(I) oxide and halides (0.9). Quantum ESPRESSO's atomic code gives that change in the potential, and VASP the levels. Our own scripts trim the change, add it to the PAW data, choose the shells and radii, and find the band edges.", "caveats": ["Its base functional and its rule for d shells were kept here partly because the alternatives overshot measured gaps further, and this crystal may have been among those compared."]}, "caution": "Some of these results are doubtful; see the notes after them.", "values": {"band_gap_in_PBEsol-1/2_in_eV": 2.71, "excess_of_the_least_direct_gap_over_the_band_gap_in_PBEsol-1/2_in_eV": 0.13}, "structure": {"cell": {"a": 8.332, "b": 3.948, "c": 9.774}, "sites": [["Sb", "4c", 0.1199, 0.25, 0.1331], ["S", "4c", 0.339, 0.25, 0.4531], ["Br", "4c", 0.0129, 0.25, 0.6762]], "relaxed_in": "r²SCAN+rVV10", "starting_structure": "a measured one from the Crystallography Open Database"}, "notes_on_the_results": {"notes": ["Band gap in PBEsol-1/2, by VASP, on the structure that r²SCAN+rVV10 gave: 2.71 eV, indirect, from a point near k = (0, 0.2, 0) to a point near k = (0.25, 0, 0.33). The least direct gap is 2.85 eV, at a point near k = (0.18, 0, 0.27). Here k is in the reciprocal axes of the conventional cell.", "In plain PBEsol, the valence top's projection on the atoms' orbitals is 57% S p, 19% Sb s and 13% Sb p. Br 4p and Sb 5s each held at least a quarter of the top at a later stage, once another shell had been corrected. Half an electron was taken from each of S 3p, Br 4p and Sb 5s.", "The radii were scanned on a coarser k-mesh, where plain PBEsol gives a gap of 1.61 eV. Each shell was scanned with the other kept shells corrected. With S 3p's potential cut off at 1.56, 1.83 and 2.14 Å, the gap is 2.62, 2.71 and 2.58 eV, against 1.77 without it, so 1.81 Å was taken, at the peak of a curve through those. With Br 4p's potential cut off at 1.47, 1.72 and 2.02 Å, the gap is 2.67, 2.71 and 2.65 eV, against 2.24 without it, so 1.69 Å was taken, at the peak of a curve through those. With Sb 5s's potential cut off at 0.79, 0.92 and 1.08 Å, the gap is 2.70, 2.71 and 2.70 eV, against 2.62 without it, so 0.91 Å was taken, at the peak of a curve through those.", "With the correction, the projection is 52% S p, 24% Sb s, 12% Br p and 11% Sb p at the valence top, and 69% Sb p at the conduction bottom. The tin and lead chalcogenides that we tested have such a top too, and their gaps came out too wide by about 0.6 eV or more, partly for want of spin–orbit coupling.", "Band gap in r²SCAN+rVV10 itself, by our DFT code in the ground state: 1.96 eV, indirect, from a point near k = (0, 0.22, 0) to a point near k = (0.25, 0, 0.33)."], "on_the_method": {"caveats": ["With the correction, the projection is 52% S p, 24% Sb s, 12% Br p and 11% Sb p at the valence top, and 69% Sb p at the conduction bottom. The tin and lead chalcogenides that we tested have such a top too, and their gaps came out too wide by about 0.6 eV or more, partly for want of spin–orbit coupling."]}}, "run_times": {"this_calculation": ["VASP, PBEsol-1/2 ground state and band-edge search, with the coarser runs that choose the correction (12 atoms, 36 k-points): 14 min on 16 vCPUs (AMD EPYC)."]}}